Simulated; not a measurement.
{"formula": "Tl2AcReO6", "space_group": "C2/m", "property": "electric field gradients and quadrupole couplings", "method": {"name": "r²SCAN", "program": "dft", "known_error": "In our tests on 74 crystals, 83 quadrupole couplings of various elements lay typically 10% from the measured ones, and within 25% four times in five, though small ones can be far off."}, "notes": ["The gradients are for atoms at rest. Vzz is the tensor's principal value of largest size. A coupling is the size of eQVzz/h, for the isotope's tabulated quadrupole moment Q (Stone, IAEA, INDC(NDS)-0833, 2021). A site's number counts its element's sites in the structure's order. The gradients are calculated with harder PAW data than usual, which can change the gradients at elements other than Re by about a tenth.", "Spin–orbit coupling is left out, which can move the gradients at and beside Tl and Re. In our tests it moved some heavy elements' by next to nothing, and Bi's in Bi₂Se₃ by over half.", "The remaining notes are on the crystal's structure and ground state.", "The gap in r²SCAN is typically 20 to 30% too narrow, by our tests."], "caution": "Some of these results are doubtful; see the notes after them.", "values": {"sites": {"Tl": {"Vzz_1e21_V_per_m2": 2.11, "asymmetry": 0.19}, "Ac": {"Vzz_1e21_V_per_m2": -18.3, "asymmetry": 0.37}, "Re": {"Vzz_1e21_V_per_m2": -5.92, "asymmetry": 0.34, "Vzz_axis": "towards a neighbouring O", "isotope": "187Re", "quadrupole_coupling_size_MHz": 278, "highest_NQR_line_MHz": 81.5}, "O1": {"Vzz_1e21_V_per_m2": -0.42, "asymmetry": 0.85, "isotope": "17O", "quadrupole_coupling_size_MHz": 0.258, "highest_NQR_line_MHz": 0.07}, "O2": {"Vzz_1e21_V_per_m2": -1.01, "asymmetry": 0.8, "isotope": "17O", "quadrupole_coupling_size_MHz": 0.625, "highest_NQR_line_MHz": 0.171}}}, "structure": {"cell": {"a": 10.445, "b": 6.037, "c": 6.27, "beta": 124.06}, "sites": [["Tl", "4i", 0.2409, 0, 0.723], ["Ac", "2a", 0, 0, 0], ["Re", "2d", 0, 0.5, 0.5], ["O", "4i", 0.2875, 0, 0.2476], ["O", "8j", 0.0294, 0.2786, 0.3191]], "relaxed_in": "r²SCAN", "starting_structure": "a calculated one from the Alexandria database"}, "ground_state": {"method": "r²SCAN", "program": "dft", "energy_above_hull_meV_per_atom": 53, "magnetic_order": "none"}, "notes_on_the_results": {"notes": ["By Löwdin's projections, Re's d orbitals hold 4.47 electrons, and dxy + dx²−y² − (dxz + dyz)/2 − dz² is 0.00, with z along the axis of Vzz. These counts move charge from anions to cations, so they compare only between sites with like neighbours, and to about 0.03 electron. A positive imbalance makes Vzz more positive, but uneven p orbitals, which aren't counted, often outweigh it.", "Where the asymmetry is near 1, Vzz's sign and axis say little."]}, "run_times": {"this_property": ["r²SCAN single point with electric field gradients (10 atoms, 6×6×6 k-mesh, 800 eV cutoff): 29 s on 4 vCPUs (AMD EPYC).", "r²SCAN single point (10 atoms, 6×6×6 k-mesh): 19 s on 4 vCPUs (AMD EPYC).", "Together these used 3.2 vCPU-minutes."]}}